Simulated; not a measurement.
{"formula": "ZnS", "space_group": "P6_3mc", "property": "second-order optical susceptibility", "method": {"name": "r²SCAN perturbation theory to third order, for the electrons at low frequency with the ions held", "program": "The DFT code, with our own scripts for the figures over directions", "known_error": "In our tests on 17 crystals with gaps over 1.5 eV in r²SCAN, a main entry was typically 15% from the one measured with infrared light and at worst 3 times it, in NaNO₂, and small entries were far rougher."}, "notes": ["The response has local fields but no excitons, and keeps r²SCAN's own gap, which is about 2.7 eV on its k-mesh, though a mesh can miss the band edges.", "d is half of χ⁽²⁾, in Voigt's notation with x along a and z along c. Symmetry, and Kleinman's at low frequency, gives the entries that aren't listed, and all change sign in the inverted crystal.", "A powder's d is Kurtz and Perry's root mean square over orientations, which ignores phase matching. The largest d is a size, without its sign.", "Miller's ratio is the powder's d over the cube of the mean linear susceptibility.", "The remaining notes are on the crystal's structure and ground state.", "The gap in r²SCAN is typically 20 to 30% too narrow, by our tests."], "caution": "Some of these results are doubtful; see the notes after them.", "values": {"powder_d_pm_per_V": 5.77, "largest_d_with_pump_and_harmonic_polarised_alike_pm_per_V": 11.4, "light_polarised_for_that_d": "along c", "d_pm_per_V": {"d33": 11.4, "d31": -4.97}, "refractive_indices_for_light_polarised": {"across c": 2.322, "along c": 2.334}, "miller_ratio_pm_per_V": 0.067}, "measured": ["Measured on ZnS (wurtzite, P63mc): refractive index 2.36 (at 589 nm, in the basal plane).", "Measured on ZnS (wurtzite, P63mc): refractive index 2.378 (at 589.3 nm, along c, 293 K).", "Measured on ZnS (hexagonal, P63mc): refractive index 2.35 (at 633 nm, in the basal plane).", "Measured on ZnS (wurtzite, P63mc): refractive index 2.368 (at 589 nm, along c).", "Measured on ZnS (wurtzite, P63mc): refractive index 2.26 (at 2000 nm, in the basal plane).", "Measured on ZnS (wurtzite, P63mc): refractive index 2.35 (single crystal, at 671 nm, along c, artificial crystals, microscope)."], "structure": {"cell": {"a": 3.809, "c": 12.466}, "sites": [["Zn", "2a", 0, 0, 0], ["Zn", "2b", "1/3", "2/3", 0.25], ["S", "2a", 0, 0, 0.1871], ["S", "2b", "1/3", "2/3", 0.4375]], "relaxed_in": "r²SCAN", "starting_structure": "a measured one from the Crystallography Open Database"}, "ground_state": {"method": "r²SCAN", "program": "dft", "energy_above_hull_meV_per_atom": 0, "magnetic_order": "none"}, "notes_on_the_results": {"notes": ["The k-points, the basis and the real-space grids leave an error of up to about 21% of the largest entry of χ⁽²⁾. That is the program's own bound, whose part from the k-points was 2 to 25 times the true error in our tests."]}, "run_times": {"this_property": ["r²SCAN DFPT Raman tensors and χ⁽²⁾ with their ground state, 2 runs (8 atoms): 3.9 min (72 k-points, 400-point k-mesh for the field's response in a reduced basis) and 7.4 min (192 k-points, 256-point k-mesh for the field's response in a reduced basis) on 16 vCPUs (AMD EPYC)."]}}